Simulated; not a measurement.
{"formula": "Ni3Rh3S8", "space_group": "R-3m", "property": "dilute substitutional solute", "of": {"solute": "Ir"}, "method": {"name": "r²SCAN supercell, relaxed in a fixed cell and corrected for its strain", "program": "dft", "known_error": "In pure non-magnetic metals, plain r²SCAN missed 22 measured heats of solution by 0.13 eV on average and up to 0.5, 32 changes of volume by 0.6 Å³ and up to 3.8, with transition metals' the worst, and 18 bindings with a vacancy by 0.07 eV and up to 0.2, and all three heats at saturation were 0.3 to 0.7 eV too high; no compound was checked; no magnet was checked in this functional."}, "notes": ["One atom of Ir took the place of one of Rh or Ni or S in an antiferromagnetic supercell of 84 atoms that repeats every 11.7 Å, and the atoms were relaxed in the fixed cell. Each of five unlike sites was calculated.", "An element's sites are numbered in the order in which the structure lists them.", "The remaining notes are on the crystal's structure and ground state.", "Without a U, r²SCAN can turn an insulating sulfide or selenide with moments into a metal, as r²SCAN did GaV₄S₈ in our tests, though most such metals had no gap in HSE06 either."], "caution": "The crystal's structure or ground state is in some doubt; see the notes after the results.", "structure": {"cell": {"a": 6.834, "c": 16.586}, "sites": [["Ni", "3a", 0, 0, 0], ["Ni", "6c", 0, 0, 0.3758], ["Rh", "9d", 0.5, 0, 0.5], ["S", "6c", 0, 0, 0.2438], ["S", "18h", 0.1579, 0.8421, 0.0837]], "relaxed_in": "r²SCAN", "starting_structure": "a calculated one from the Alexandria database"}, "values": {"replaces": "Rh", "heat_of_solution_from_its_element_eV": -0.63, "chemical_potential_of_the_replaced_atom_for_that_heat_from_its_element_eV": -0.93, "heat_of_solution_at_saturation_eV": 0.02, "change_of_volume_Å3_per_solute_atom": 0.8}, "ground_state": {"method": "r²SCAN", "program": "dft", "energy_above_hull_meV_per_atom": 0, "magnetic_order": "antiferromagnetic"}, "notes_on_the_results": {"notes": ["Its heat of solution on Rh is −0.63 eV, counted from fcc Ir (space group Fm-3m), so dissolving it gives off heat. That is for the growth of the host that favours the solute most, with a chemical potential, counted from the element at 0 K, of −0.93 eV for Rh, in equilibrium with solid Ni₂RhS₄ from the Materials Project and solid Rh₂S₃ from the Materials Project. The heat would be −0.52 eV on Ni1, 0.14 eV on Ni2, 3.31 eV on S2 and 3.43 eV on S1, in the growth that favours each. So those differences needn't be site preferences. The Ir prefers the site of Rh to that of Ni1 by 0.11 eV where the host is grown poorest in Rh or Ni, and the site of Rh to that of Ni1 by 0.09 eV where it is poorest in S. At saturation the heat on Rh is 0.02 eV, with chemical potentials, counted from the elements at 0 K, of −0.50 eV for Ir and −0.77 eV for Rh, in equilibrium with solid NiRh₂S₄ from the Materials Project, solid IrS₂ from the Materials Project and solid NiS. With little or no cost even then, it may dissolve far beyond the dilute limit, or form a compound that isn't listed.", "With the Ir on Rh, relaxing moves the nearest atoms: 6 S by under 0.01 Å. The Ir stays on the site, and as nearest neighbours has 6 S at 2.36 Å. By the cell's stress and the host's bulk modulus, each atom of Ir would swell the crystal by 0.8 Å³, or 5% of a mean atom's volume. The Ir has next to no moment.", "On Ni1 the Ir would change the volume by +2.2 Å³, has next to no moment, and has 6 S at 2.36 Å. On Ni2 it would change the volume by +1.7 Å³, has next to no moment, and has 4 S at 2.23 Å. On S2 it would change the volume by +3.1 Å³, has a moment of 0.90 μB, and has 2 Ni at 2.38 Å and 2 Rh at 2.50 Å. On S1 it would change the volume by +7.5 Å³, has a moment of 1.05 μB, and has 1 Ni at 2.36 Å and 3 Rh at 2.44 Å.", "No site between the atoms was calculated. Each cell was relaxed again after the Ir had been pushed 0.3 Å off its place, so that no symmetry could hold it. That gained no more than 0.02 eV. A lower form may still have been missed. Zero-point motion and the entropy of vibrations are left out.", "The remaining notes are on the crystal's structure and ground state.", "DFT often gives a metal weak moments that the real one lacks, so this one's may not be real."]}, "run_times": {"this_property": ["Choice of a supercell: 2 s on 16 vCPUs (AMD EPYC).", "r²SCAN single point, 18 runs (spin-polarised): from 81 s (84 atoms, 18 k-points) to 33 min (84 atoms, 5×5×5 k-mesh) on 16 vCPUs (Intel Xeon), summing to 2.1 h.", "r²SCAN relaxation in a fixed cell, 15 runs (84 atoms, 18 k-points, spin-polarised): from 70 s (4 steps) to 16 min (9 steps) on 16 vCPUs (Intel Xeon), summing to 92 min.", "Together these used 58 vCPU-hours.", "Its runs, timed or not, include those on the perfect crystal, but not any shared ones behind its elements' energies and its competing phases."]}}